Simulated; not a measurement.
{"formula": "ZnInGaO4", "space_group": "Cmcm", "property": "point defect", "of": {"defect": "Li on Zn's site"}, "method": {"name": "HSE06 supercell at one k-point, with the atoms held where r²SCAN left them after a search in PBEsol, and corrected for its size", "program": "VASP 6.6.1, with our DFT code for the band gap and the permittivities, and pydefect 0.10.1 for the correction", "known_error": "Only two deep acceptors' levels were checked, which were 0.06 and 0.13 eV deeper than measured; it binds localised holes less deeply than our study in r²SCAN, by up to 2 eV in the widest gaps."}, "notes": ["Charges from +1 to −1 were calculated, in a supercell of 84 atoms whose images lie 9.8 Å apart. There, at one mean-value k-point, away from Γ, VASP relaxed seven defect structures with PBEsol, and then, with r²SCAN, the best at each charge that the defect held. A relaxation stops, often at its first step in the second functional, once it is predicted to gain under 4 meV more in the first or 8 meV in the second, and that gain is counted. One that runs out of steps may have up to 50 meV left. The size correction (after Kumagai and Oba) uses a static permittivity of 9 to 23 by axis.", "The remaining notes are on the crystal's structure and ground state.", "The gap of an oxide of Zn, Cd, In or tetravalent Sn in r²SCAN is often half the real one."], "caution": "Some of these results are doubtful; see the notes after them.", "structure": {"cell": {"a": 5.797, "b": 8.96, "c": 6.419}, "sites": [["Zn", "4c", 0, 0.3383, 0.25], ["In", "4a", 0, 0, 0], ["Ga", "4c", 0, 0.6536, 0.25], ["O", "8f", 0, 0.2367, 0.5119], ["O", "8g", 0.2389, 0.5086, 0.25]], "relaxed_in": "r²SCAN", "starting_structure": "a calculated one from the Alexandria database"}, "values": {"stable_charges": null, "transition_levels": null}, "ground_state": {"method": "r²SCAN", "program": "our DFT code", "energy_above_hull_meV_per_atom": 62, "magnetic_order": "none"}, "notes_on_the_results": {"notes": ["VASP then ran HSE06 on four of the defect's structures and on the perfect cell, with the atoms held. Those are the states that were stable in r²SCAN or might become so, and the hybrid hasn't tested any other charge. The valence-band top is the perfect cell's highest level, moved by r²SCAN's step from its k-point to the true top, and the gap of 2.7 eV is HSE06's by our DFT code.", "Its levels in HSE06 aren't settled, since not every run finished soundly.", "Counting from the valence-band top, the study from r²SCAN's energies, in the same gap, has (+1/0) unsettled at 0.68 eV; (0/−1) at 1.19 eV. That study's energy at a charge of 0 isn't plain r²SCAN's, whose self-interaction tends to spread a carrier. The trapped hole's energy is taken from its orbital, as calculated in the same structure without that carrier. Not all of that study's levels are settled.", "These further numbers aren't settled. By HSE06's own states, at +1, 0 and −1, (+1/0) lies 0.44 eV above the valence-band top, and (0/−1) lies 0.91 eV above the valence-band top.", "The remaining notes are on the crystal's structure and ground state.", "Another structure of this formula, one from the Materials Project in space group R3m, lies 40 meV per atom below the crystal."]}, "run_times": {"this_property": ["Our DFT code, r²SCAN single point (14 atoms, 60 k-points): 9 s on 4 vCPUs (AMD EPYC).", "Our DFT code, HSE06 single point (14 atoms, 64 k-points): 37 s on 16 vCPUs (AMD EPYC).", "Our DFT code, r²SCAN single point with band energies (14 atoms, 180 k-points, bands at 4 k-points): 11 s on 4 vCPUs (AMD EPYC).", "Our DFT code, r²SCAN DFPT Γ-point phonons, permittivity and Born charges with their ground state (14 atoms, 96 k-points, further k-points of its own for the field's response): 45 s on 16 vCPUs (AMD EPYC).", "pydefect, finite-size charge corrections, 14 runs: 2 to 5 s each on 4 vCPUs (AMD EPYC), summing to 47 s.", "Its runs, timed or not, include those on the perfect crystal, and the semilocal search for the defect's structures."]}}